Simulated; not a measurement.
{"formula": "C2H2O4Pb", "space_group": "P2_12_12_1", "property": "lattice thermal conductivity", "of": {"temperature_K": 600}, "method": {"name": "the phonons' Boltzmann equation with three-phonon, four-phonon and isotope scattering, and wave-like tunnelling between branches, on forces from r²SCAN+rVV10", "program": "The DFT code, phono3py 4.13 and FourPhonon 1.3, with our own scripts for the force constants", "known_error": "In our tests near 300 K, some in PBEsol, crystals that were too anharmonic for this method or had imaginary modes came out at 0.3 to 4 times the measured value."}, "notes": ["Wavevectors q are in the reciprocal axes of the conventional cell.", "The vibrations are calculated without spin–orbit coupling, which can shift them with such heavy atoms.", "The remaining notes are on the crystal's structure and ground state.", "The gap in r²SCAN+rVV10 is typically 20 to 30% too narrow, by our tests.", "With spin–orbit coupling a gap in r²SCAN+rVV10 is usually too narrow, so it needn't be nearer the real one than the gap without."], "caution": "Some of these results are doubtful; see the notes after them.", "structure": {"cell": {"a": 6.413, "b": 7.418, "c": 8.629}, "sites": [["Pb", "4a", 0.07, 0.2355, 0.3336], ["H", "4a", -0.0238, 0.0161, 0.7852], ["H", "4a", 0.2479, 0.8092, 0.4866], ["C", "4a", 0.0687, 0.1009, 0.7065], ["C", "4a", 0.2528, 0.6603, 0.4879], ["O", "4a", 0.019, 0.7325, 0.8578], ["O", "4a", 0.1494, 0.579, 0.3864], ["O", "4a", 0.1397, 0.4137, 0.0924], ["O", "4a", 0.243, 0.944, 0.1859]], "relaxed_in": "r²SCAN+rVV10", "starting_structure": "a measured one from the Crystallography Open Database"}, "values": {"conductivity_W_per_m_K": null}, "ground_state": {"method": "r²SCAN+rVV10", "program": "dft", "energy_above_hull_meV_per_atom": 133, "magnetic_order": "none"}, "notes_on_the_results": {"notes": ["The conductivity isn't settled, since at 600 K the calculated widths of its phonons are on average 80.2% of their frequencies, counting none as over 100%, and we trust this perturbation theory only up to 8%. Without four-phonon scattering, whose calculated rates are unsure once they are so high, the mean width would be 13.5%. The fitted force constants give no imaginary phonon.", "The solution itself came to 1.76 W/(m K), as a mean over directions. That and the figures below may be far off, and count as no values. In our tests, crystals that were too anharmonic mostly came out at 0.4 to 0.9 times their measured conductivities, but CuI at 4 times. The force constants were fitted to the forces in 70 randomly displaced supercells, with Born charges found by perturbation theory with r²SCAN.", "By direction, the solution came to 1.72 W/(m K) along a, 2.18 along b and 1.40 along c.", "The heat capacity is 2.69 MJ/(m³ K). In displacements as large as classical thermal motion's, the cubic forces are 20% of the harmonic ones. The strongest bonds set that figure, which says little of a loosely held atom. Over all the modes, most of which carry little heat, the phonons' widths are on average 80.2% of their frequencies, and would be 13.5% without four-phonon scattering. Four-phonon collisions make 85% of the scattering of those that carry the heat.", "Half of the heat is carried by phonons below 33 cm⁻¹, and nine tenths below 760, in a spectrum that reaches 3036 and whose widest gap runs from 1652 to 2962. Half is carried by free paths of over 0.27 nm, in modes that hold 1.3% of the heat capacity. Half is carried by phonons that are faster than 1.4 km/s, and half by those that live longer than 0.25 ps. These medians follow whichever modes still carry the heat, so more scattering can raise them.", "By frequency, in steps of 100 cm⁻¹ from zero, the shares of the heat are 81, 5, 2, 0, 0, 0, 0 and 9%, with 3% above 800. By branch, counted from the lowest at each wavevector, the first 6 carry 23, 27, 12, 7, 2 and 1%, and the other 102 together 27%.", "These are the 8 modes with the largest shares of the heat on this mesh of 125 wavevectors, each with its number of equivalent wavevectors, its frequency, speed and lifetime, and their joint share: branch 2 at q = (0, 1/5, 0), ×2, 17 cm⁻¹, 1.8 km/s, 1.1 ps, 5.4%; branch 1 at q = (0, 1/5, 0), ×2, 16 cm⁻¹, 1.6 km/s, 1.2 ps, 5.2%; branch 2 at q = (1/5, 0, 0), ×2, 21 cm⁻¹, 1.9 km/s, 0.72 ps, 5.1%; branch 3 at q = (0, 1/5, 0), ×2, 29 cm⁻¹, 2.8 km/s, 0.34 ps, 4.2%; branch 1 at q = (0, 1/5, 1/5), ×4, 18 cm⁻¹, 1.5 km/s, 0.54 ps, 3.3%; branch 2 at q = (1/5, 0, 1/5), ×4, 23 cm⁻¹, 1.6 km/s, 0.37 ps, 2.9%; branch 1 at q = (1/5, 0, 0), ×2, 17 cm⁻¹, 1.6 km/s, 0.54 ps, 2.8%; branch 2 at q = (1/5, 1/5, 1/5), ×8, 26 cm⁻¹, 1.5 km/s, 0.25 ps, 2.8%. The modes nearest Γ also stand for the longer waves that the mesh misses, so their shares, and those of the lowest frequencies, depend on the mesh. The four-phonon rates are sampled at random, so the lifetime and share of a mode that is scattered mostly that way can be far off.", "It would be 10% higher without four-phonon scattering, the same with one isotope of each element, and the same by relaxation times. Tunnelling between modes gives 99% of it, or 1.7 W/(m K), which is left out of the shares of the heat above. In grains of 100 nm, whose walls scatter every phonon, it is 1.76 W/(m K), or 100% as much. That includes 1.7 W/(m K) of tunnelling, which was calculated again with the walls' scattering added to the modes' widths. Of the heat in those grains, tunnelling aside, half is carried below 33 cm⁻¹ and nine tenths below 760, and the lowest three branches carry 62%. With tunnelling, the conductivity within such a grain is 1.72 W/(m K) along a, 2.18 along b and 1.40 along c. Tunnelling isn't calculated again for the mean values without four-phonon scattering and with one isotope of each element, but is held at 1.7 W/(m K).", "By the fitted force constants, the lowest optical mode at Γ is 36 cm⁻¹, moving the atoms mostly along b, with 91% of its kinetic energy on Pb; and the lowest mode of the waves that double the cell, at q = (0, 0, 1/2), is 25 cm⁻¹, moving the atoms mostly along b, with 81% of its kinetic energy on Pb and 14% on O. Under 40 cm⁻¹ the fit can be off by tens of cm⁻¹, and can hide a weak instability. A mode can be low because its atoms are heavy, so these shares needn't show which atom is held most loosely.", "At 600 K its phonons are strongly damped. Heat then also shifts their frequencies, which is left out, and can change the value by a third or more. The widths and the four-phonon share may be too high, and the conductivity too low, since the crystal has stiff bonds, with phonons up to 3036 cm⁻¹, and where such bonds swing, as in a molecular ion, this method can overstate four-phonon scattering. Hydrogen's zero-point motion is large, and its effect on the force constants is left out. In our test, r²SCAN gave LiH 1.5 times its measured conductivity, and NaH 3 times a pressed pellet's.", "A separate calculation of its harmonic spectrum, by frozen waves, found no imaginary mode at its own wavevectors."]}, "run_times": {"this_property": ["Drawing of randomly displaced supercells: 6 s on 4 vCPUs (AMD EPYC).", "r²SCAN+rVV10 single point, 74 runs: from 10 s (108 atoms, 4 k-points) to 78 s (180 atoms, 6 k-points) on 16 vCPUs, summing to 32 min.", "r²SCAN DFPT permittivity and Born charges with their ground state (36 atoms, 24 k-points, further k-points of its own for the field's response): 20 s on 16 vCPUs (Intel Xeon).", "phono3py and FourPhonon, phonon Boltzmann transport with three-phonon scattering and randomly sampled four-phonon processes, after a fit of force constants to given forces (36 atoms, 125 three-phonon q-points): 19 min on 16 vCPUs (AMD EPYC).", "Together these used 14 vCPU-hours."]}}